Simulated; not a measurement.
{"formula": "LaFe2B2", "space_group": "I4/mmm", "property": "magnetic moments under pressure", "method": {"name": "r²SCAN, from cells of slightly less and more volume with the shape and atoms relaxed, at 0 K", "program": "dft", "known_error": "In our tests of r²SCAN on three strongly magnetic metals, the net moment's fall with pressure was within 12% of the measured one in two of them, but three times too small in YFe₂, and in 29 crystals whose d ln m/d ln V was 1 or more, another meta-GGA found no magnetic order in half, and typically differed by a factor of two in the rest."}, "notes": ["The remaining notes are on the crystal's structure and ground state.", "r²SCAN puts the magnetic metals Cr, Fe and Co too low in energy beside many of their compounds, so one that has been made can seem unstable, most of all where that element is among its competing phases.", "r²SCAN can give a metal moments that are too large, or that the real one lacks, and can choose the wrong order."], "caution": "The crystal's structure or ground state is in some doubt; see the notes after the results.", "structure": {"cell": {"a": 3.583, "c": 10.656}, "sites": [["La", "2a", 0, 0, 0], ["Fe", "4d", 0, 0.5, 0.25], ["B", "4e", 0, 0, 0.3364]], "relaxed_in": "r²SCAN", "starting_structure": "a calculated one from the Alexandria database"}, "values": {"log_moment_slope_with_log_volume": 0.82, "hydrostatic_bulk_modulus_GPa": 129}, "ground_state": {"method": "r²SCAN", "program": "dft", "energy_above_hull_meV_per_atom": 70, "magnetic_order": "antiferromagnetic"}, "notes_on_the_results": {"notes": ["With 2% less and more volume (steps of 0.02 in ln V), and the shape and atoms relaxed, in the same magnetic order, the pressure changes by +2.68 and −2.47 GPa, which is a bulk modulus of 129 GPa. Each 1% of volume changes a by 0.28% and c by 0.43%.", "The integral of the spin density's size, which is 0.73 μB per atom, changes by −1.51% when squeezed and by +1.76% when stretched, so d ln m/d ln V is 0.82.", "The remaining notes are on the crystal's structure and ground state.", "Learned potentials relaxed some other structures of this formula and put them higher, and DFT didn't calculate them, so one may still be lower."]}, "run_times": {"this_property": ["r²SCAN relaxation in a fixed cell, 5 runs (10 atoms, 600 k-points, spin-polarised): from 13 s (2 steps) to 23 s (4 steps) on 16 vCPUs (AMD EPYC), summing to 80 s."]}}